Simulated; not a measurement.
{"formula": "Ce3Y5N8", "space_group": "R-3m", "property": "band gap", "method": {"name": "HSE06, without phonons or spin–orbit coupling", "program": "dft", "known_error": "In our tests HSE06 left no gap in two magnets that are measured to have one of about 1 eV or more."}, "notes": ["The calculation keeps the crystal's symmetry, so it could miss a gap that needs orbitals or charges to order, or atoms to pair.", "The remaining notes are on the crystal's structure and ground state.", "r²SCAN leaves the 4f electron of trivalent Ce at the Fermi level, which can make an insulator a metal. A partly filled 4f shell has several states in r²SCAN, and a calculation can end in one that is up to 0.1 eV per atom above the lowest.", "r²SCAN can give a metal moments that are too large, or that the real one lacks, and can choose the wrong order."], "caution": "Some of these results are doubtful; see the notes after them.", "structure": {"cell": {"a": 7.015, "c": 17.22}, "sites": [["Ce", "9d", 0.5, 0, 0.5], ["Y", "3a", 0, 0, 0], ["Y", "3b", 0, 0, 0.5], ["Y", "9e", 0.5, 0, 0], ["N", "6c", 0, 0, 0.2521], ["N", "18h", 0.1673, 0.8327, 0.0827]], "relaxed_in": "r²SCAN", "starting_structure": "a calculated one from the Alexandria database"}, "values": {"band_gap_eV": 0.0, "sizes_of_the_largest_moments_within_atomic_spheres_μB": {"Ce": 0.82}}, "ground_state": {"method": "r²SCAN", "program": "dft", "energy_above_hull_meV_per_atom": 15, "band_gap_eV": 0.0, "magnetic_order": "ferromagnetic", "kind_of_order_is_decided_in_this_method": false}, "notes_on_the_results": {"notes": ["Neither spin has a gap at the Fermi level in HSE06.", "HSE06's run for the gap ends with other moments than the ground state's: the net moment per formula unit goes from 1.82 to 2.84 μB.", "The remaining notes are on the crystal's structure and ground state.", "The magnetic order is undecided, since the lowest states are too close to rank with confidence."]}, "run_times": {"this_property": ["HSE06 single point with band energies (16 atoms, 4×4×4 k-mesh, bands at 1 k-point, spin-polarised): 11 min on 16 vCPUs (Intel Xeon).", "PBEsol+U single point, 2 runs (16 atoms, 2×2×2 k-mesh, spin-polarised): 22 to 24 s each on 4 vCPUs (Intel Xeon).", "PBEsol+U search for the lowest filling of the orbitals (16 atoms, 2×2×2 k-mesh, spin-polarised, light settings): 6.0 min on 4 vCPUs (Intel Xeon).", "HSE06 single point with band energies, with its SCF unconverged, 2 runs (16 atoms, 4×4×4 k-mesh, bands at 1 k-point, spin-polarised): 4.2 to 13 min each on 16 vCPUs (Intel Xeon).", "Together these used 7.8 vCPU-hours."]}}